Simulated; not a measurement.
{"material": "HfB₂ on GaN(10-10)", "family": "contacts to nitride semiconductors", "design": {"semiconductor": "GaN", "face": "(10-10)", "contact": "HfB2"}, "name": "HfB₂ on GaN(10-10)", "semiconductor": "GaN", "semiconductor_face": "(10-10)", "contact": "HfB2", "contact_structure": "AlB₂ type", "contact_space_group": "P6/mmm", "spin": "none, so any magnetic order is left out", "terminating_element": null, "segregated_element": null, "method": "Periodic cells of alternating semiconductor and contact, each with two interfaces and its own orientation of the contact, which takes the strain. The learned potential PET-MAD chose each cell's endings and arrangement. Our DFT code then relaxed all but the semiconductor's middle in r²SCAN (PAW, 480 eV). A barrier joins r²SCAN's Fermi level to the bulk's HSE06 band edges through the electrostatic potential in that middle, with spin–orbit coupling in the valence edge. It and the interface energy are means of the cell's two interfaces. The interface energy is against the bulk semiconductor and the strained contact, whose strain energy is the learned potential's, at the chemical potentials given, which are in the middle of any range that is left free, and against the pure element for any added atoms. That with no reservoir has each cell at the potentials that favour it least, of those that the two crystals allow. A relaxation has settled once its forces are under 0.12 eV/Å and the next step promises under 0.03 eV, or once they are under 0.35 eV/Å and two steps have gained under 0.03 eV.", "check_against_measurements": {"summary": "This method failed its comparison with measurements on such contacts. Against published electron barriers of 13 contacts on GaN and AlN, it was 1.16 eV off (root mean square), though studies of n-type and p-type layers differ by more than that among themselves. Within one study, the difference between two contacts was 1.00 eV off, which is worse than the 0.42 eV of predicting none. AlGaN₂, BN, most compounds and interface energies are unchecked. That comparison came before the search was made to favour stoichiometric faces, and a rerun of most of its cases was still worse than predicting none. The calculated gaps of GaN and AlN are 3.15 and 5.61 eV, against a measured 3.43 (Liu et al., MRS Proceedings) and 6.02 (Physical Review B 82, 075208, 2010). So these values are this method's, and aren't known to be a real contact's.", "properties": {}}, "notes": ["with one cell, the barrier is that of the arrangement found, and another search could give a different one", "every interface is clean and at 0 K; the search lets the outer 3 to 4 Å of each crystal mix, which for a reactive metal can take up most or all of the contact, as that may be only 11 Å thick", "the search is short and can miss the lowest arrangement, and the barriers have no image lowering or band bending", "the k-mesh is shifted to leave out the zone's centre, so states at a band's very edge aren't sampled; a negative barrier means that the Fermi level lies in the band, and its size is rough", "VASP supplied the band edges' small steps from the k-mesh to the true extrema, and the spin–orbit shift", "in choosing the cells, any more or less N than a stoichiometric face has was priced at whichever end of the semiconductor's range of chemical potentials favours it least"], "caution": "Some of these results are doubtful; see the notes after them.", "electron_barrier_eV": 0.58, "hole_barrier_eV": 2.58, "hse06_band_gap_eV": 3.15, "interface_energy_J_per_m2": 1.13, "interface_energy_with_no_reservoir_J_per_m2": 4.16, "values_are": "means over the cells", "cells_without_a_result": 0, "barrier_standard_error_eV": 0.71, "barrier_standard_error_is": "from the difference between a cell's two interfaces", "chemical_potentials_against_the_elements_eV": {"Ga": -0.65, "N": -0.65, "Hf": -1.6, "B": -0.8}, "cells": [{"contact_face": "(0001)", "contact_strains_percent": [1.7, -4.4], "area_angstrom2": 33.1, "formula": "B32Ga28Hf23N30", "electron_barrier_eV": 0.58, "hole_barrier_eV": 2.58, "interface_energy_J_per_m2": 1.13, "rough_electron_barriers_at_the_semiconductors_upper_and_lower_faces_from_the_field_in_its_middle_eV": [1.29, -0.14], "k_mesh": [6, 6, 1], "largest_force_eV_per_angstrom": 0.089, "relaxation_settled": true, "thickest_mixed_layer_angstrom": 1.4, "contact_atoms": 55, "contact_atoms_over_3.6_angstrom_from_the_semiconductors": 34, "structure_from_the_learned_potential": {"lattice_angstrom": [[3.188, 5.194, 0.0], [-3.188, 5.194, 0.0], [1.616, 0.155, 37.955]], "species": ["B", "B", "B", "B", "B", "B", "B", "B", "Hf", "Hf", "Hf", "Hf", "N", "N", "Ga", "Ga", "Hf", "Hf", "N", "N", "Ga", "Ga", "N", "N", "Ga", "Ga", "Ga", "N", "Ga", "N", "Ga", "N", "Ga", "N", "Ga", "N", "Ga", "N", "Ga", "N", "Ga", "N", "Ga", "N", "Ga", "N", "Ga", "N", "Ga", "N", "Ga", "N", "Ga", "N", "Ga", "N", "Ga", "N", "Ga", "N", "N", "Ga", "Ga", "Ga", "N", "N", "Hf", "Ga", "Ga", "N", "N", "N", "N", "Hf", "Hf", "Hf", "Hf", "B", "B", "B", "B", "B", "B", "B", "B", "Hf", "Hf", "Hf", "Hf", "B", "B", "B", "B", "B", "B", "B", "B", "Hf", "Hf", "Hf", "Hf", "B", "B", "B", "B", "B", "B", "B", "B", "Hf", "Hf", "Hf", "Hf"], "cartesian_positions_angstrom": [[-0.017, 9.206, -13.746], [-0.017, 4.012, -13.746], [-1.611, 3.147, -13.726], [1.578, 3.147, -13.726], [-0.017, 0.539, -13.723], [-0.017, 5.733, -13.723], [1.577, 6.598, -13.721], [-1.611, 6.598, -13.721], [-0.016, 7.488, -12.053], [-0.016, 2.294, -12.053], [-1.61, 4.854, -11.98], [1.578, 4.854, -11.98], [-0.017, 4.003, -10.554], [-0.017, 9.197, -10.554], [-0.003, 0.777, -9.733], [-0.003, 5.97, -9.733], [-1.614, 3.212, -9.333], [1.574, 3.212, -9.333], [-0.004, 3.243, -7.532], [-0.004, 8.437, -7.532], [0.001, 0.048, -7.356], [0.001, 5.242, -7.356], [-1.594, 5.832, -6.408], [1.594, 5.832, -6.408], [1.594, 7.772, -6.438], [-1.595, 7.772, -6.438], [1.594, 5.195, -4.571], [1.594, 3.241, -4.638], [-1.594, 5.195, -4.571], [-1.595, 3.241, -4.638], [0.0, 2.599, -3.682], [0.0, 0.642, -3.682], [0.0, 7.792, -3.682], [0.0, 5.836, -3.682], [0.0, 0.002, -1.841], [0.0, 8.433, -1.841], [0.0, 5.196, -1.841], [0.0, 3.239, -1.841], [1.594, 2.599, -0.92], [-1.594, 5.836, -0.92], [-1.594, 2.599, -0.92], [1.594, 5.836, -0.92], [-1.594, 5.196, 0.92], [-1.594, 3.239, 0.92], [1.594, 5.196, 0.92], [1.594, 3.239, 0.92], [0.0, 7.792, 1.841], [0.0, 5.836, 1.841], [0.0, 2.599, 1.841], [0.0, 0.642, 1.841], [0.0, 5.196, 3.682], [0.0, 3.239, 3.682], [0.0, 0.002, 3.682], [0.0, 8.433, 3.682], [-1.594, 2.561, 4.556], [1.594, 5.816, 4.674], [1.594, 2.619, 4.572], [-1.594, 5.848, 4.586], [-1.594, 5.165, 6.377], [1.593, 3.289, 6.391], [-1.594, 3.202, 6.394], [1.595, 5.238, 6.603], [-0.018, 7.801, 7.277], [0.017, 2.607, 7.281], [-0.118, 5.83, 7.493], [0.121, 0.635, 7.495], [-1.586, 5.924, 9.261], [-0.108, 8.522, 9.597], [0.111, 3.32, 9.598], [-1.593, 4.191, 10.493], [0.106, 1.602, 10.664], [-0.1, 6.799, 10.666], [1.597, 4.139, 10.693], [1.594, 7.617, 11.967], [0.033, 5.062, 12.002], [-0.032, 10.257, 12.004], [-1.593, 7.624, 12.077], [0.013, 8.494, 13.723], [-0.009, 3.3, 13.724], [1.596, 5.897, 13.724], [-1.592, 5.882, 13.728], [-1.593, 4.156, 13.74], [-0.007, 1.564, 13.77], [0.009, 6.757, 13.77], [1.595, 4.167, 13.776], [-1.592, 7.623, 15.491], [0.001, 5.026, 15.493], [0.004, 10.22, 15.493], [1.596, 7.626, 15.493], [0.003, 8.487, 17.242], [1.598, 5.89, 17.242], [-1.591, 5.891, 17.242], [0.004, 3.293, 17.242], [0.003, 6.756, 17.242], [1.597, 4.159, 17.242], [-1.591, 4.159, 17.242], [0.003, 1.562, 17.242], [-1.591, 7.624, 18.99], [0.003, 5.028, 18.99], [0.003, 10.221, 18.99], [1.598, 7.624, 18.989], [0.004, 8.489, 20.739], [1.599, 5.892, 20.738], [-1.59, 5.892, 20.738], [0.004, 3.295, 20.739], [0.004, 6.758, 20.739], [1.598, 4.16, 20.738], [-1.59, 4.16, 20.739], [0.004, 1.564, 20.739], [-1.59, 7.625, 22.49], [0.004, 5.03, 22.487], [0.004, 10.224, 22.487], [1.599, 7.625, 22.49]]}, "structure_relaxed_in_r2scan": {"lattice_angstrom": [[3.188, 5.194, 0.0], [-3.188, 5.194, 0.0], [1.604, 0.113, 38.052]], "species": ["B", "B", "B", "B", "B", "B", "B", "B", "Hf", "Hf", "Hf", "Hf", "N", "N", "Ga", "Ga", "Hf", "Hf", "N", "N", "Ga", "Ga", "N", "N", "Ga", "Ga", "Ga", "N", "Ga", "N", "Ga", "N", "Ga", "N", "Ga", "N", "Ga", "N", "Ga", "N", "Ga", "N", "Ga", "N", "Ga", "N", "Ga", "N", "Ga", "N", "Ga", "N", "Ga", "N", "Ga", "N", "Ga", "N", "Ga", "N", "N", "Ga", "Ga", "Ga", "N", "N", "Hf", "Ga", "Ga", "N", "N", "N", "N", "Hf", "Hf", "Hf", "Hf", "B", "B", "B", "B", "B", "B", "B", "B", "Hf", "Hf", "Hf", "Hf", "B", "B", "B", "B", "B", "B", "B", "B", "Hf", "Hf", "Hf", "Hf", "B", "B", "B", "B", "B", "B", "B", "B", "Hf", "Hf", "Hf", "Hf"], "cartesian_positions_angstrom": [[-0.009, 9.215, -13.795], [-0.009, 4.021, -13.794], [-1.603, 3.159, -13.766], [1.586, 3.159, -13.766], [-0.009, 0.552, -13.767], [-0.009, 5.746, -13.767], [1.585, 6.606, -13.755], [-1.602, 6.606, -13.755], [-0.008, 7.504, -12.075], [-0.008, 2.31, -12.076], [-1.602, 4.868, -12.008], [1.586, 4.868, -12.008], [-0.008, 4.01, -10.579], [-0.008, 9.202, -10.578], [-0.008, 0.8, -9.722], [-0.008, 5.993, -9.721], [-1.603, 3.266, -9.34], [1.585, 3.266, -9.34], [-0.002, 3.236, -7.516], [-0.002, 8.43, -7.516], [-0.002, 0.056, -7.392], [-0.002, 5.25, -7.392], [-1.596, 5.838, -6.402], [1.593, 5.838, -6.402], [1.593, 7.774, -6.445], [-1.596, 7.774, -6.445], [1.594, 5.198, -4.585], [1.594, 3.242, -4.628], [-1.594, 5.198, -4.585], [-1.594, 3.242, -4.628], [0.0, 2.599, -3.682], [0.0, 0.642, -3.682], [0.0, 7.792, -3.682], [0.0, 5.836, -3.682], [0.0, 0.002, -1.841], [0.0, 8.433, -1.841], [0.0, 5.196, -1.841], [0.0, 3.239, -1.841], [1.594, 2.599, -0.92], [-1.594, 5.836, -0.92], [-1.594, 2.599, -0.92], [1.594, 5.836, -0.92], [-1.594, 5.196, 0.92], [-1.594, 3.239, 0.92], [1.594, 5.196, 0.92], [1.594, 3.239, 0.92], [0.0, 7.792, 1.841], [0.0, 5.836, 1.841], [0.0, 2.599, 1.841], [0.0, 0.642, 1.841], [0.0, 5.196, 3.682], [0.0, 3.239, 3.682], [0.0, 0.002, 3.682], [0.0, 8.433, 3.682], [-1.594, 2.564, 4.574], [1.594, 5.819, 4.652], [1.594, 2.623, 4.585], [-1.594, 5.855, 4.562], [-1.594, 5.185, 6.376], [1.594, 3.298, 6.384], [-1.594, 3.222, 6.391], [1.594, 5.245, 6.614], [-0.018, 7.805, 7.288], [0.018, 2.611, 7.288], [-0.114, 5.846, 7.454], [0.114, 0.653, 7.454], [-1.593, 5.897, 9.304], [-0.11, 8.479, 9.601], [0.112, 3.285, 9.601], [-1.593, 4.159, 10.465], [0.113, 1.545, 10.637], [-0.111, 6.739, 10.637], [1.595, 4.105, 10.674], [1.595, 7.576, 11.966], [0.036, 5.022, 12.018], [-0.034, 10.216, 12.018], [-1.593, 7.588, 12.081], [0.009, 8.456, 13.718], [-0.007, 3.262, 13.718], [1.595, 5.859, 13.724], [-1.593, 5.845, 13.723], [-1.593, 4.117, 13.763], [-0.004, 1.525, 13.778], [0.007, 6.719, 13.778], [1.595, 4.128, 13.788], [-1.593, 7.587, 15.51], [-0.001, 4.99, 15.508], [0.003, 10.184, 15.508], [1.595, 7.59, 15.507], [0.002, 8.455, 17.257], [1.596, 5.858, 17.256], [-1.593, 5.858, 17.258], [0.001, 3.261, 17.257], [0.002, 6.722, 17.269], [1.596, 4.125, 17.268], [-1.593, 4.125, 17.269], [0.001, 1.528, 17.269], [-1.593, 7.591, 19.019], [0.001, 4.994, 19.018], [0.001, 10.188, 19.018], [1.596, 7.59, 19.019], [0.002, 8.458, 20.768], [1.596, 5.862, 20.771], [-1.593, 5.861, 20.772], [0.001, 3.264, 20.768], [0.001, 6.726, 20.771], [1.596, 4.128, 20.772], [-1.593, 4.127, 20.771], [0.002, 1.532, 20.771], [-1.593, 7.592, 22.527], [0.002, 4.997, 22.52], [0.001, 10.191, 22.52], [1.596, 7.592, 22.528]]}}], "notes_on_the_results": {"notes": ["in cell 1 one or more of the contact's atoms have at least four N neighbours, as in their nitride, which the mixed layer's thickness can miss; the barrier is that of this reacted interface", "at electron barriers under 0.29 eV the Fermi level is inside r²SCAN's own conduction band, whose electrons may hold the barrier up", "the search could add or remove atoms at the chemical potentials given, as if from a reservoir, and the interface energy includes what that gained; had the two crystals been their only source, with pure elements left over, the same cells would give 4.16 J/m², or less if those elements reacted in turn"]}, "run_times": ["structure search with the learned potential PET-MAD, 2 runs (113 to 228 atoms): 533 to 905 s each on 16 vCPUs (AMD EPYC).", "r²SCAN relaxation in our DFT code (113 atoms): 559 s on 16 vCPUs (Intel Xeon).", "r²SCAN single point in our DFT code (113 atoms): 488 s on 16 vCPUs (AMD EPYC)."]}